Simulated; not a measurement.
{"property": "core-level binding energies and their shifts (XPS)", "surface": "bare NiSi(010), in the setting Pnma, whose b is the shortest axis", "species": "N2O (nitrous oxide), adsorbed whole. Its O is bonded to 1 Si of the surface; 1 of its N is bonded to 1 Ni and 1 Si of the surface; 1 of its N is bonded to 1 Si of the surface. Within the slab 4 Ni–Si bonds opened.", "structure_from": "r²SCAN+rVV10 in our DFT code relaxed it, after a search with a learned potential. It's the lowest structure found in which the adsorbate stays whole, but the search also met a lower product of a reaction. In that functional it lies at -1.79 eV from the clean slab and the free adsorbate.", "series": ["Core levels after adsorption of oxidants on bare NiSi(010), in the setting Pnma, whose b is the shortest axis, changing the oxidant", "Core levels after adsorption of N2O on bare silicides and aluminides, changing the compound"], "slab": "The slab was cut from the bulk crystal, with 5 atomic layers. The lowest 2 are held at the bulk's places. Here its cell has 40 Ni, 40 Si, 2 N and O in all, on 1.13 nm², which makes 0.89 of the added species per nm². This five-layer slab takes a (1×2) distortion of up to 0.5 Å, which is calculated and not a measured one, and an adsorbate can change it. The clean face is metastable, as a rearranged form of a slab of 80 atoms lies about 0.1 eV lower in r²SCAN+rVV10.", "definition": "A binding energy is the energy that takes one electron out of that atom's core shell, with the other electrons relaxed and the nuclei held, as in the main line of an X-ray photoelectron spectrum (XPS). It counts from the Fermi level. For a shift from a gas, the clean face's work function is added. A shift is this line less the other, so that a positive one is a higher binding energy. Its initial-state part is the change in the depth of the shell's Kohn–Sham level without a hole, and its final-state part is the rest, which is negative where the hole is better screened. Satellites, multiplets and vibrations are left out.", "method": "Plane-wave PAW DFT in VASP 6.6.1, in r²SCAN, RPBE and PBEsol, all on that one structure, with a cutoff of 450 eV, real-space projectors, Gaussian smearing of 0.15 eV, a shifted 3×3 mesh, and the Coulomb kernel cut off across the vacuum. The PAW files are Ni, Si_GW, N_GW and O. Each energy is the difference of two self-consistent total energies, with and without the hole (ΔSCF). The hole is spherical and has no spin, and the rest of the core is frozen. The runs have no spin. The electron goes to the Fermi level. Our own classical correction, for a charge and its mirror image with the calculated dipole, takes out the repulsion of the hole's periodic images. Charges are Bader's, from critic2, and count the hole's own. They're only a rough guide to a shift, since a hole makes its atom's basin swell, and the border between two atoms of one element moves easily. So a species' gain of Bader electrons overstates what the hole draws from the slab, most of all where its atom is bonded to the surface. A bond here is a distance within about 0.4 Å of the sum of two covalent radii.", "scale": "The calculation gives only differences, so each functional is made to match one measured line of each element, which no shift depends on: O 1s at 539.9 eV in H2O gas (as given by Ozaki et al., 2016); N 1s at 405.52 eV in NH3 gas (as given by Jana and Herbert, 2023); Ni 2p3/2 at 852.8 eV from the Fermi level in NiAl (as given by Hsu et al., 1988); Si 2p3/2 at 107.1 eV in SiH4 gas (our estimate from the 107.3 eV that Ozaki et al., 2016 give for Si 2p, which we take for the doublet's centre).", "known_errors": "Our lab check was on faces of metals, clean and with atoms or small molecules. r²SCAN missed 19 measured shifts of the substrate's own top atoms by 0.07 eV on average, or 20% of their mean size (RPBE by 0.06 eV and PBEsol by 0.06 eV), and by 0.1 at most, and had the right sign in 15 of the 15 of 0.2 eV or more. It missed 34 binding energies by 0.20 eV on average, or 0.05% (RPBE by 0.26 eV and PBEsol by 0.27 eV), and by 0.7 at most. In a change of those from one species or surface to another it missed by 0.29 eV, or 23% of the changes' mean size. That met our own marks. It had no case like this one, with such a species on this sort of substrate, so these values' errors may be larger. The scale of Ni is set in a metallic crystal, and carries over to other materials less well. On such scales r²SCAN's binding energies of gases were off from measurements by -0.1 to +0.1 eV for Sn, -1.2 to -0.3 eV for Ti, -1.1 to -0.3 eV for Cr, +0.3 to +0.4 eV for Fe and +0.2 to +0.9 eV for Co (at most 0.3%), and no other element was tested. A distance between such a line and another element's has that error too, and shifts between like compounds should be surer. On the molecules by which we chose the PAW files, r²SCAN's shifts differed on average from those of all-electron PySCF, whose whole core relaxes, by 0.03 eV for O (2%; 8 molecules; 0.05 eV in the final-state part alone), 0.04 eV for N (1%; 8 molecules; 0.02 eV in the final-state part alone), 0.08 eV for Ni (8%; 3 molecules; 0.23 eV in the final-state part alone) and 0.18 eV for Si (7%; 6 molecules; 0.11 eV in the final-state part alone). In tests on Al, Cu or Ru, a line moved by 0.02 eV on average and 0.07 at most with the holes twice as far apart, at the same coverage (6 holes, in PBEsol); by 0.01 eV on average and 0.02 at most with a finer k-mesh (6 holes, in PBEsol); by 0.04 eV on average and 0.14 at most with a cutoff of 600 eV and exact projectors (6 holes, in r²SCAN). At the top of a tall species the holes' distance moved one by 0.11 eV. No thicker slab of a metal was tested. No shift of a surface species from a free molecule was checked against measurements, and such a one also has the error of the face's vacuum level. The lines are for this coverage, and include the field of the species in the other cells. In three PBEsol tests outside metals, a quarter of the coverage moved a line by 0.14 to 0.37 eV, or 14 to 27% of the species' change to the vacuum level. A line also depends on its structure: bonds 0.02 Å shorter moved one molecule's Hf 4f by 0.22 eV.", "substrate": {"about": "Its own lines are of a hole in a supercell of 96 atoms of the bulk crystal, at the slab's calculated lattice. The scales' crystals have lattices of their own, so even a pure metal's line can differ a little from the one that sets its scale.", "binding_energy_eV": {"Ni 2p3/2": {"r²SCAN": 853.74, "RPBE": 853.68, "PBEsol": 853.66}, "Si 2p3/2": {"r²SCAN": 99.57, "RPBE": 99.68, "PBEsol": 99.77}}, "clean_face's_work_function_eV": {"r²SCAN": 4.72, "RPBE": 4.54, "PBEsol": 4.73}, "work_function_with_the_species_in_r²SCAN_eV": 5.04}, "lines": [{"line": "O 1s", "atom": "O1", "which_is": "O in N2O, bonded to N, and to Si of the surface", "atoms_like_it_with_itself": 1, "bond_lengths_ang": {"N": [1.46], "surface Si": [1.73]}, "height_over_the_clean_face's_outermost_heavy_atom_ang": 1.5, "binding_energy_eV": {"r²SCAN": 531.06, "RPBE": 531.06, "PBEsol": 531.24}, "shifts": [{"from": "free N2O's O bonded to N", "eV": {"r²SCAN": -6.02, "RPBE": -6.04, "PBEsol": -5.85}, "initial-state_part_in_r²SCAN_eV": -1.47, "final-state_part_in_r²SCAN_eV": -4.55}], "in_r²SCAN": {"bader_charge_without_and_with_the_hole_e": [-0.97, -0.63], "species'_gain_of_bader_electrons_with_the_hole": 0.65, "correction_for_the_hole's_images_already_included_eV": 0.0}}, {"line": "N 1s", "atom": "N2", "which_is": "N in N2O, bonded to N, and to Si and Ni of the surface", "atoms_like_it_with_itself": 1, "bond_lengths_ang": {"N": [1.31], "surface Si": [1.79], "surface Ni": [1.93]}, "height_over_the_clean_face's_outermost_heavy_atom_ang": 1.1, "binding_energy_eV": {"r²SCAN": 397.73, "RPBE": 397.76, "PBEsol": 397.98}, "shifts": [{"from": "free N2O's N bonded to N", "eV": {"r²SCAN": -6.07, "RPBE": -5.97, "PBEsol": -5.76}, "initial-state_part_in_r²SCAN_eV": -0.42, "final-state_part_in_r²SCAN_eV": -5.65}], "in_r²SCAN": {"bader_charge_without_and_with_the_hole_e": [-0.93, -1.01], "species'_gain_of_bader_electrons_with_the_hole": 0.9, "correction_for_the_hole's_images_already_included_eV": 0.0}}, {"line": "N 1s", "atom": "N3", "which_is": "N in N2O, bonded to N and O, and to Si of the surface", "atoms_like_it_with_itself": 1, "bond_lengths_ang": {"N": [1.31], "O": [1.46], "surface Si": [1.86]}, "height_over_the_clean_face's_outermost_heavy_atom_ang": 1.3, "binding_energy_eV": {"r²SCAN": 399.59, "RPBE": 399.55, "PBEsol": 399.74}, "shifts": [{"from": "free N2O's N bonded to N and O", "eV": {"r²SCAN": -8.28, "RPBE": -8.1, "PBEsol": -7.92}, "initial-state_part_in_r²SCAN_eV": -2.77, "final-state_part_in_r²SCAN_eV": -5.51}], "in_r²SCAN": {"bader_charge_without_and_with_the_hole_e": [-0.39, -0.57], "species'_gain_of_bader_electrons_with_the_hole": 0.85, "correction_for_the_hole's_images_already_included_eV": 0.0}}, {"line": "Ni 2p3/2", "atom": "Ni4", "which_is": "surface Ni bonded to 4 Si, and to N of the species", "atoms_like_it_with_itself": 1, "bond_lengths_ang": {"Si": [2.22, 2.29, 2.3, 2.33], "species N": [1.93]}, "height_over_the_clean_face's_outermost_heavy_atom_ang": 0.1, "binding_energy_eV": {"r²SCAN": 852.96, "RPBE": 852.93, "PBEsol": 852.93}, "shifts": [{"from": "the substrate's own line", "eV": {"r²SCAN": -0.78, "RPBE": -0.75, "PBEsol": -0.74}, "initial-state_part_in_r²SCAN_eV": -0.69, "final-state_part_in_r²SCAN_eV": -0.09}], "in_r²SCAN": {"bader_charge_without_and_with_the_hole_e": [-0.3, 0.05], "correction_for_the_hole's_images_already_included_eV": 0.0}}, {"line": "Si 2p3/2", "atom": "Si5", "which_is": "surface Si bonded to 4 Ni, and to N of the species", "atoms_like_it_with_itself": 1, "bond_lengths_ang": {"Ni": [2.3, 2.31, 2.33, 2.51], "species N": [1.79]}, "height_over_the_clean_face's_outermost_heavy_atom_ang": 0.2, "binding_energy_eV": {"r²SCAN": 99.6, "RPBE": 99.67, "PBEsol": 99.8}, "shifts": [{"from": "the substrate's own line", "eV": {"r²SCAN": 0.03, "RPBE": -0.01, "PBEsol": 0.03}, "initial-state_part_in_r²SCAN_eV": 0.14, "final-state_part_in_r²SCAN_eV": -0.11}], "in_r²SCAN": {"bader_charge_without_and_with_the_hole_e": [0.99, 0.37], "correction_for_the_hole's_images_already_included_eV": 0.0}}, {"line": "Si 2p3/2", "atom": "Si6", "which_is": "surface Si bonded to 4 Ni and Si, and to O of the species", "atoms_like_it_with_itself": 1, "bond_lengths_ang": {"Ni": [2.31, 2.35, 2.37, 2.55], "Si": [2.47], "species O": [1.73]}, "height_over_the_clean_face's_outermost_heavy_atom_ang": 0.2, "binding_energy_eV": {"r²SCAN": 99.78, "RPBE": 99.84, "PBEsol": 99.95}, "shifts": [{"from": "the substrate's own line", "eV": {"r²SCAN": 0.21, "RPBE": 0.16, "PBEsol": 0.18}, "initial-state_part_in_r²SCAN_eV": 0.11, "final-state_part_in_r²SCAN_eV": 0.1}], "in_r²SCAN": {"bader_charge_without_and_with_the_hole_e": [1.0, 0.31], "correction_for_the_hole's_images_already_included_eV": 0.0}}, {"line": "Si 2p3/2", "atom": "Si7", "which_is": "surface Si bonded to 4 Ni and Si, and to N of the species", "atoms_like_it_with_itself": 1, "bond_lengths_ang": {"Ni": [2.24, 2.31, 2.31, 2.49], "Si": [2.5], "species N": [1.86]}, "height_over_the_clean_face's_outermost_heavy_atom_ang": 0.0, "binding_energy_eV": {"r²SCAN": 99.56, "RPBE": 99.64, "PBEsol": 99.74}, "shifts": [{"from": "the substrate's own line", "eV": {"r²SCAN": -0.01, "RPBE": -0.04, "PBEsol": -0.02}, "initial-state_part_in_r²SCAN_eV": -0.04, "final-state_part_in_r²SCAN_eV": 0.03}], "in_r²SCAN": {"bader_charge_without_and_with_the_hole_e": [0.91, 0.17], "correction_for_the_hole's_images_already_included_eV": 0.0}}], "agreement_of_the_functionals": {"shifts_whose_sign_they_agree_on": 5, "shifts_whose_sign_they_disagree_on": 0, "other_shifts_within_0.1_eV_of_zero_in_one_or_more": 2, "their_mean_span": "0.15 eV, or 5% of the shifts' mean size"}, "clean_face's_top_atoms'_binding_energies_in_r²SCAN_eV": ["Si bonded to 4 Ni and Si, 0.0 Å deep: 98.99", "Ni bonded to 4 Si, 0.0 Å deep: 852.90", "Si bonded to 5 Ni, 0.0 Å deep: 99.49", "Ni bonded to 5 Si, 0.1 Å deep: 852.82", "Ni bonded to 6 Si, 1.4 Å deep: 853.49", "Si bonded to 6 Ni and Si, 1.7 Å deep: 99.35", "Ni bonded to 6 Si, 2.0 Å deep: 853.55"], "structure": {"about": "In Å, with z along the outward normal. The atoms with lines are numbered, and the rest of the species and the slab's nearest atoms follow.", "cell_ang": [[10.179, 0.0, 0.0], [0.0, 11.095, 0.0], [0.0, 0.0, 19.0]], "atoms": ["O1 0.00 0.00 0.00", "N2 2.23 0.40 -0.45", "N3 1.34 -0.53 -0.25", "Ni4 2.10 2.05 -1.44", "Si5 3.77 0.48 -1.36", "Si6 -0.94 0.54 -1.34", "Si7 1.23 -1.88 -1.53", "Si 3.12 3.08 -3.12", "Ni -0.42 -3.40 -1.54", "Si 0.67 1.29 -3.06", "Ni -0.24 -0.94 -3.05", "Ni 4.74 2.56 -1.62", "Ni -2.81 1.88 -1.54", "Ni 2.13 -4.01 -1.63", "Ni 4.81 -0.95 -2.87", "Si 1.39 4.26 -1.53", "Ni -0.37 2.80 -1.64", "Ni 2.28 -0.35 -3.19", "Si 3.17 -2.51 -2.99", "Ni -2.75 -0.37 -2.89", "Si 5.79 1.19 -3.01", "Si 0.58 -4.43 -3.20", "Si 1.33 -1.56 -4.81", "Si -1.95 3.08 -3.20", "Ni 2.22 1.73 -4.80", "Si 3.93 0.21 -4.73", "Si -1.21 0.22 -4.76", "Si -1.87 -2.54 -3.03", "Si -3.72 -1.90 -1.47"]}, "run_times": ["the ground state of a slab in VASP, in PBEsol and then RPBE and then r²SCAN (83 atoms): 1,400 s on 16 vCPUs (AMD EPYC).", "a core hole of a slab in VASP, in PBEsol and then RPBE and then r²SCAN, 7 runs (83 atoms): 1,183 to 1,489 s each on 16 vCPUs (AMD EPYC, Intel Xeon)."]}